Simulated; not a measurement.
{"formula": "Cu2Al2Te3Se", "space_group": "C2", "property": "surface energy and band edges", "of": {"face": "(0 0 1)", "terminations": ["Te, with Al at 0.75 Å beneath it as cut", "Cu, with Te at 0.76 Å beneath it as cut"]}, "method": {"name": "r²SCAN+rVV10 on a slab, with HSE06 for the band edges that are marked so", "program": "dft", "known_error": "In our tests on ten faces, ionisation energies were on average 0.4 eV off in HSE06 and 0.8 in r²SCAN, and up to 1.1 and 1.7 too low (MgO), and seven faces' affinities 0.3 and 0.4 eV off on average, and up to 0.9 and 1.2; the surface energy is untested."}, "notes": ["The cut breaks 5.2 Cu–Te (2.56 Å), 2.6 Al–Te (2.63 Å) and 2.6 Cu–Se (2.43 Å) bonds per nm², for the two new faces together.", "The slab's two sides differ, so its energy and stress are their means, and any pair of numbers is in the order of the terminations.", "The slab is bare and stoichiometric. A learned potential (PET-OMat) chose its cut and starting positions, from which r²SCAN+rVV10 relaxed it, with its middle held. A reconstruction may have been missed.", "The values leave out spin–orbit coupling.", "The remaining notes are on the crystal's structure and ground state.", "r²SCAN+rVV10 puts Cu's and Ag's filled d levels too high, so such a compound's gap is typically 0.6 to 1.1 eV too narrow, and can close."], "caution": "Some of these results are doubtful; see the notes after them.", "values": {"mean_surface_energy_J_per_m2": 0.57, "ionisation_energy_eV": [5.1, 4.93], "electron_affinity_eV": [3.68, 3.51], "ionisation_energy_hse06_eV": [5.55, 5.39], "electron_affinity_hse06_eV": [3.5, 3.34], "mean_tensile_surface_stress_averaged_over_directions_N_per_m": 0.3, "outer_atoms_move_out_from_slab_middle_A": [{"Te": 0.05}, {"Cu": -1.23}]}, "structure": {"cell": {"a": 13.076, "b": 5.901, "c": 5.909, "beta": 116.39}, "sites": [["Cu", "4c", 0.1195, 0, 0.8569], ["Al", "4c", 0.1204, 0.474, 0.3827], ["Te", "2a", 0, 0.7421, 0], ["Te", "4c", 0.2498, 0.7359, 0.7594], ["Se", "2b", 0, 0.236, 0.5]], "relaxed_in": "r²SCAN+rVV10", "starting_structure": "a calculated one from the Open Quantum Materials Database", "slab": {"atoms": 32, "thickness_A": 21.2, "surface_cell": {"a": 5.9, "b": 7.17, "gamma": 65.7}}}, "ground_state": {"method": "r²SCAN+rVV10", "program": "dft", "energy_above_hull_meV_per_atom": 13, "magnetic_order": "none"}, "notes_on_the_results": {"notes": ["Relaxing forms new Cu–Cu bonds of 2.62 Å.", "It moves Cu atoms by up to 1.4 Å, so the values are of a face that has rearranged, and may no longer end as it was cut."]}, "run_times": {"this_property": ["The learned potential PET-OMat, first guess at the structure, which DFT may not use (8 atoms): 10 s on 4 vCPUs (Intel Xeon).", "The learned potential PET-OMat, screening and relaxations of candidate slabs, 3 runs (at most 128 atoms): from 38 s (1 face) to 3.4 min (15 faces) on 16 vCPUs, summing to 4.9 min.", "r²SCAN+rVV10 single point, 12 runs (12 k-points, cell with vacuum): from 18 s (24 atoms) to 31 s (32 atoms) on 16 vCPUs (AMD EPYC), summing to 4.9 min.", "r²SCAN+rVV10 single point, 7 runs: from 12 s (8 atoms, 60 k-points) to 44 s (24 atoms, 6 k-points, cell with vacuum) on 4 vCPUs (AMD EPYC), summing to 3.1 min.", "r²SCAN+rVV10 relaxation in a fixed cell, 8 runs (9 k-points, cell with vacuum): from 29 s (24 atoms, 5 steps) to 41 s (32 atoms, 5 steps) on 16 vCPUs (AMD EPYC), summing to 4.6 min.", "r²SCAN+rVV10 single point with band energies, 4 runs (32 atoms, 12 k-points, bands at 29 k-points, cell with vacuum): 65 to 73 s each on 16 vCPUs (AMD EPYC), summing to 4.7 min.", "r²SCAN+rVV10 single point with band energies, 2 runs (8 atoms, bands at 1 k-point): 9 s (32 k-points) and 13 s (75 k-points) on 4 vCPUs (AMD EPYC).", "HSE06 single point with band energies (8 atoms, 75 k-points, bands at 3 k-points): 38 s on 16 vCPUs (AMD EPYC).", "HSE06 single point, 4 runs (24 atoms, 6 k-points, cell with vacuum): 8.3 to 9.1 min each on 16 vCPUs (AMD EPYC), summing to 35 min.", "Together these used 15 vCPU-hours.", "These runs were for 4 cuts of its faces together."]}}